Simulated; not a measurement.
{"formula": "Sr2InAlO5", "space_group": "Cmc2_1", "property": "large polarons", "method": {"name": "r²SCAN, by Fröhlich's model and Feynman's solution of it, from the band masses, the Born charges and the vibrations at Γ", "program": "dft", "known_error": "In our tests on six simple semiconductors and halides, the electrons' coupling lay within 20% of the value that follows from measurements in five (listed by Devreese, arXiv:cond-mat/0004497) and was half of it in CuCl (whose measured phonon we took from memory), and holes, edges of d or f bands and compounds of Pb, Bi or Po weren't tested."}, "notes": ["Spin–orbit coupling is left out. Where an edge is made of the levels of In, other than s levels, it can change that carrier's mass severalfold, and the other values change with the mass.", "Masses are in electron masses, at the polar phonons' energy from each band edge, and α is the Fröhlich coupling. The model leaves out short-range forces, which can trap a carrier whatever its α.", "Here k is in the reciprocal vectors of the cell that is given.", "The remaining notes are on the crystal's structure and ground state.", "The gap in r²SCAN is typically 20 to 30% too narrow, by our tests."], "values": {"electron_frohlich_coupling": 1.78, "electron_polaron_binding_meV": 112, "electron_polaron_mass_m_e": 0.52, "hole_frohlich_coupling": null, "hole_polaron_binding_meV": null, "hole_polaron_mass_m_e": null, "mean_longitudinal_polar_phonon_meV": 61}, "structure": {"cell": {"a": 3.3, "b": 14.096, "c": 10.668}, "sites": [["Sr", "4a", 0, 0.1026, 0], ["Sr", "4a", 0, 0.137, 0.3526], ["In", "4a", 0, 0.2121, 0.6424], ["Al", "4a", 0, 0.4506, 0.2368], ["O", "4a", 0, 0.043, 0.6626], ["O", "4a", 0, 0.287, 0.0092], ["O", "4a", 0, 0.3243, 0.2738], ["O", "4a", 0, 0.3596, 0.6702], ["O", "4a", 0, 0.4971, 0.8843]], "relaxed_in": "r²SCAN", "starting_structure": "a calculated one from the Alexandria database"}, "ground_state": {"method": "r²SCAN", "program": "dft", "energy_above_hull_meV_per_atom": 66, "magnetic_order": "none"}, "notes_on_the_results": {"notes": ["ε∞ is 3.54 and ε₀ is 11.2, and 1/ε∞ − 1/ε₀, as a mean over directions, is 0.193. The longitudinal polar modes that screen most lie between 36 and 95 meV.", "Electrons, at Γ: the conductivity mass is 0.37, and α uses ⟨√m⟩² = 0.37. Summed over the polar modes, α is 1.78, and with a mean phonon of 61 meV the length √(ħ/2mω) is 13.0 Å. The polaron is bound by 112 meV, and its mass is 0.52.", "Holes, at Γ: the conductivity mass is 6.8, and α uses ⟨√m⟩² = 6.1. Summed over the polar modes, α is 7.32, and with a mean phonon of 61 meV the length √(ħ/2mω) is 3.2 Å. The polaron is bound by 525 meV, and its mass is 150. With the band's anisotropy, the coupling adds to the polaron's mass, to first order, as α = 8.29 would in a round band. By direction and band, the masses run from about 0.82 to 11 or more, so one mass stands for them only roughly. The polaron's binding and mass are unsure, since so strongly coupled a carrier may well trap itself and hop, which a large polaron's model doesn't describe. Many carriers would lie further from the edge than the band was followed, so the conductivity mass and the polaron's mass are rough. None of these numbers for the holes counts as a value, since in r²SCAN another valley at a point near k = (0.15, 1, 0), or a flat stretch of the band, lies within 0.05 eV of their edge, and the model leaves that out.", "Each band within 0.12 eV of an edge is calculated out to 0.4 Å⁻¹ from it, and interpolated smoothly between the calculated directions. The conductivity mass is from the carriers' mean squared speed in those bands, by Boltzmann's weights. Their kT is set to two fifths of the phonons' energy, so that a parabolic band's current would be carried at that energy.", "For the coupling and the range of masses, a band is taken as a parabola in each direction, which understates α and the polaron's mass where it flattens further out. Where it doesn't reach the phonons' energy, the parabola is fitted where it comes nearest to that, and is rough. In the coupling, a split-off band counts by its Boltzmann factor at 300 K, or is left out if it's over 0.04 eV away and flat in some direction. A polaron's mass is the conductivity mass times the factor that Feynman's whole solution gives for the ellipsoid that best fits its band."]}, "run_times": {"this_property": ["r²SCAN DFPT Γ-point phonons, permittivity and Born charges with their ground state (18 atoms, 81 k-points, further k-points of its own for the field's response): 2.3 min on 16 vCPUs (Intel Xeon).", "r²SCAN single point with band energies (18 atoms, 81 k-points, bands at 56 k-points): 15 s on 16 vCPUs (Intel Xeon).", "r²SCAN single point with band energies, 3 runs (18 atoms, 81 k-points): from 43 s (bands at 14 k-points) to 66 s (bands at 27 k-points) on 4 vCPUs (Intel Xeon), summing to 2.9 min.", "Together these used 53 vCPU-minutes."]}}